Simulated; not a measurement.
{"series": "The ions of IrHFₙ, in the gas", "what_changes": "the number of F ligands, n", "about": "These values are gathered from the members' own records, and the series may have further members that aren't given here. A pair of members is compared in the methods that have both. The methods disagree on it if two put it in opposite orders, each by more than any stated margin, and it's otherwise too close to tell if one is within that margin. Signs are counted likewise. A percentage is null where the mean size is within the margin. Agreement between methods doesn't show that they're right.", "quantities": [{"quantity": "the vertical ionisation energy, in eV", "methods_and_checks": ["Single points in PySCF, in a triple-zeta basis with diffuse functions (quadruple zeta for CCSD(T)), on ωB97X-D3(BJ) structures, with a shared spin–orbit shift and, unless the value is vertical, zero-point energy. A member may never have been made. The check that follows covers only the members that are marked as within it. On 24 measured vertical ionisation energies of transition metals' compounds (d⁰ and d¹⁰ halides and oxides, metallocenes and two carbonyls), ωB97M-V is off by a mean of 0.22 eV (2.3%), which passes the limit of 5% that was set beforehand, as do its trends."], "members": [{"member": "IrH", "ωB97M-V": 8.81, "PBE0-D3(BJ)": 8.82, "r²SCAN-D4": 8.83, "B2GP-PLYP-D3(BJ)": 8.82, "CCSD(T)": 8.74}, {"member": "IrHF", "note": "The quartet of IrHF lies too close to its doublet to be sure of its spin.", "ωB97M-V": 9.54, "PBE0-D3(BJ)": 9.5, "r²SCAN-D4": 9.44, "B2GP-PLYP-D3(BJ)": 9.57, "CCSD(T)": 9.53}, {"member": "IrHF2", "ωB97M-V": 10.49, "PBE0-D3(BJ)": 10.37, "r²SCAN-D4": 10.25, "B2GP-PLYP-D3(BJ)": 10.47, "CCSD(T)": 10.5}, {"member": "IrHF3", "note": "In ωB97M-V, IrHF3⁺ at the neutral's structure is a mixture of spins (⟨S²⟩ is 0.52, against 0.00 for a pure singlet), and no energy is corrected for that.", "ωB97M-V": 10.96, "PBE0-D3(BJ)": 10.8, "r²SCAN-D4": 10.46, "B2GP-PLYP-D3(BJ)": 10.81, "CCSD(T)": 10.84}], "agreement": {"margin": 0.05, "all methods": {"on_each_member's_sign": {"agree": 4, "disagree": 0}, "on_each_pair's_order": {"agree": 6, "disagree": 0}}, "PBE0-D3(BJ) against ωB97M-V": {"on_each_member's_sign": {"agree": 4, "disagree": 0}, "on_each_pair's_order": {"agree": 6, "disagree": 0}, "mean_difference": -0.0775, "mean_absolute_difference_as_percent_of_the_mean_size": 0.8, "mean_absolute_difference_in_changes_between_members_as_percent_of_their_mean_size": 8.0}, "r²SCAN-D4 against ωB97M-V": {"on_each_member's_sign": {"agree": 4, "disagree": 0}, "on_each_pair's_order": {"agree": 6, "disagree": 0}, "mean_difference": -0.205, "mean_absolute_difference_as_percent_of_the_mean_size": 2.2, "mean_absolute_difference_in_changes_between_members_as_percent_of_their_mean_size": 23.0}, "B2GP-PLYP-D3(BJ) against ωB97M-V": {"on_each_member's_sign": {"agree": 4, "disagree": 0}, "on_each_pair's_order": {"agree": 6, "disagree": 0}, "mean_difference": -0.0325, "mean_absolute_difference_as_percent_of_the_mean_size": 0.5, "mean_absolute_difference_in_changes_between_members_as_percent_of_their_mean_size": 7.7}, "CCSD(T) against ωB97M-V": {"on_each_member's_sign": {"agree": 4, "disagree": 0}, "on_each_pair's_order": {"agree": 6, "disagree": 0}, "mean_difference": -0.0475, "mean_absolute_difference_as_percent_of_the_mean_size": 0.5, "mean_absolute_difference_in_changes_between_members_as_percent_of_their_mean_size": 6.1}}}, {"quantity": "the adiabatic ionisation energy, in eV", "methods_and_checks": ["Single points in PySCF, in a triple-zeta basis with diffuse functions (quadruple zeta for CCSD(T)), on ωB97X-D3(BJ) structures, with a shared spin–orbit shift and, unless the value is vertical, zero-point energy. A member may never have been made. Each ion has the lowest form that any start reached. Other isomers weren't searched for, and may lie lower. The check that follows covers only the members that are marked as within it. On 23 measured adiabatic ionisation energies of transition metals' compounds (small oxides, carbonyls, Cp compounds and three monofluorides), ωB97M-V is off by a mean of 0.22 eV (2.9%), which passes the limit of 5% that was set beforehand, as do its trends."], "members": [{"member": "IrH", "ωB97M-V": 8.81, "PBE0-D3(BJ)": 8.82, "r²SCAN-D4": 8.83, "B2GP-PLYP-D3(BJ)": 8.82, "CCSD(T)": 8.74}, {"member": "IrHF", "note": "The quartet of IrHF lies too close to its doublet to be sure of its spin.", "ωB97M-V": 9.39, "PBE0-D3(BJ)": 9.34, "r²SCAN-D4": 9.3, "B2GP-PLYP-D3(BJ)": 9.42, "CCSD(T)": 9.4}, {"member": "IrHF2", "ωB97M-V": 10.42, "PBE0-D3(BJ)": 10.29, "r²SCAN-D4": 10.2, "B2GP-PLYP-D3(BJ)": 10.41, "CCSD(T)": 10.45}, {"member": "IrHF3", "ωB97M-V": 10.25, "PBE0-D3(BJ)": 10.14, "r²SCAN-D4": 9.97, "B2GP-PLYP-D3(BJ)": 10.11, "CCSD(T)": 10.18}], "agreement": {"margin": 0.05, "all methods": {"on_each_member's_sign": {"agree": 4, "disagree": 0}, "on_each_pair's_order": {"agree": 6, "disagree": 0}}, "PBE0-D3(BJ) against ωB97M-V": {"on_each_member's_sign": {"agree": 4, "disagree": 0}, "on_each_pair's_order": {"agree": 6, "disagree": 0}, "mean_difference": -0.07, "mean_absolute_difference_as_percent_of_the_mean_size": 0.8, "mean_absolute_difference_in_changes_between_members_as_percent_of_their_mean_size": 8.4}, "r²SCAN-D4 against ωB97M-V": {"on_each_member's_sign": {"agree": 4, "disagree": 0}, "on_each_pair's_order": {"agree": 6, "disagree": 0}, "mean_difference": -0.143, "mean_absolute_difference_as_percent_of_the_mean_size": 1.6, "mean_absolute_difference_in_changes_between_members_as_percent_of_their_mean_size": 18.1}, "B2GP-PLYP-D3(BJ) against ωB97M-V": {"on_each_member's_sign": {"agree": 4, "disagree": 0}, "on_each_pair's_order": {"agree": 6, "disagree": 0}, "mean_difference": -0.0275, "mean_absolute_difference_as_percent_of_the_mean_size": 0.5, "mean_absolute_difference_in_changes_between_members_as_percent_of_their_mean_size": 9.3}, "CCSD(T) against ωB97M-V": {"on_each_member's_sign": {"agree": 4, "disagree": 0}, "on_each_pair's_order": {"agree": 6, "disagree": 0}, "mean_difference": -0.025, "mean_absolute_difference_as_percent_of_the_mean_size": 0.5, "mean_absolute_difference_in_changes_between_members_as_percent_of_their_mean_size": 6.7}}}, {"quantity": "the adiabatic electron affinity, in eV", "methods_and_checks": ["Single points in PySCF, in a triple-zeta basis with diffuse functions (quadruple zeta for CCSD(T)), on ωB97X-D3(BJ) structures, with a shared spin–orbit shift and, unless the value is vertical, zero-point energy. A member may never have been made. Each ion has the lowest form that any start reached. Other isomers weren't searched for, and may lie lower. The check that follows covers only the members that are marked as within it. On 36 measured adiabatic electron affinities of transition metals' compounds (mostly oxides and carbonyls, with only two halides), ωB97M-V is off by a mean of 0.20 eV (9.8%), which passes the limit of 12% that was set beforehand, as do its trends."], "members": [{"member": "IrH", "note": "The spin–orbit shift, which is only rough for a transition metal's ions, is 0.11 eV for this value. In the reference determinant of B2GP-PLYP-D3(BJ), IrH⁻ is a mixture of spins (⟨S²⟩ is 1.06, against 0.75 for a pure doublet), which makes B2GP-PLYP-D3(BJ) less sure.", "ωB97M-V": 1.14, "PBE0-D3(BJ)": 1.19, "r²SCAN-D4": 1.3, "B2GP-PLYP-D3(BJ)": 1.18, "CCSD(T)": 1.42}, {"member": "IrHF", "note": "The quartet of IrHF lies too close to its doublet to be sure of its spin.", "ωB97M-V": 2.57, "PBE0-D3(BJ)": 2.51, "r²SCAN-D4": 2.59, "B2GP-PLYP-D3(BJ)": 2.63, "CCSD(T)": 2.64}, {"member": "IrHF2", "ωB97M-V": 2.43, "PBE0-D3(BJ)": 2.3, "r²SCAN-D4": 2.2, "B2GP-PLYP-D3(BJ)": 2.44, "CCSD(T)": 2.45}, {"member": "IrHF3", "ωB97M-V": 3.78, "PBE0-D3(BJ)": 3.66, "r²SCAN-D4": 3.61, "B2GP-PLYP-D3(BJ)": 3.76, "CCSD(T)": 3.86}], "agreement": {"margin": 0.05, "all methods": {"on_each_member's_sign": {"agree": 4, "disagree": 0}, "on_each_pair's_order": {"agree": 6, "disagree": 0}}, "PBE0-D3(BJ) against ωB97M-V": {"on_each_member's_sign": {"agree": 4, "disagree": 0}, "on_each_pair's_order": {"agree": 6, "disagree": 0}, "mean_difference": -0.065, "mean_absolute_difference_as_percent_of_the_mean_size": 3.6, "mean_absolute_difference_in_changes_between_members_as_percent_of_their_mean_size": 7.4}, "r²SCAN-D4 against ωB97M-V": {"on_each_member's_sign": {"agree": 4, "disagree": 0}, "on_each_pair's_order": {"agree": 6, "disagree": 0}, "mean_difference": -0.055, "mean_absolute_difference_as_percent_of_the_mean_size": 5.8, "mean_absolute_difference_in_changes_between_members_as_percent_of_their_mean_size": 16.9}, "B2GP-PLYP-D3(BJ) against ωB97M-V": {"on_each_member's_sign": {"agree": 4, "disagree": 0}, "on_each_pair's_order": {"agree": 6, "disagree": 0}, "mean_difference": 0.0225, "mean_absolute_difference_as_percent_of_the_mean_size": 1.3, "mean_absolute_difference_in_changes_between_members_as_percent_of_their_mean_size": 3.3}, "CCSD(T) against ωB97M-V": {"on_each_member's_sign": {"agree": 4, "disagree": 0}, "on_each_pair's_order": {"agree": 6, "disagree": 0}, "mean_difference": 0.113, "mean_absolute_difference_as_percent_of_the_mean_size": 4.5, "mean_absolute_difference_in_changes_between_members_as_percent_of_their_mean_size": 9.8}}}, {"quantity": "the peak of the total cross section for ionisation by electrons, in Å²", "methods_and_checks": ["The binary-encounter-Bethe (BEB) model, on PySCF's Hartree–Fock orbitals with its threshold moved to DFT's ionisation energy, or on G₀W₀'s levels from ωB97X-D3(BJ). Both have core potentials beyond Ne. On 1 measured peak cross section of a transition metal's compound, BEB on Hartree–Fock's levels is off by 0.30 Å² (2.0%), but that is too few to judge."], "members": [{"member": "IrH", "BEB on Hartree–Fock's levels": 7.54, "BEB on G₀W₀'s levels": 8.66}, {"member": "IrHF", "note": "The quartet of IrHF lies too close to its doublet to be sure of its spin.", "BEB on Hartree–Fock's levels": 7.36, "BEB on G₀W₀'s levels": 8.6}, {"member": "IrHF2", "BEB on Hartree–Fock's levels": 6.97, "BEB on G₀W₀'s levels": 8.61}, {"member": "IrHF3", "BEB on Hartree–Fock's levels": 7.6, "BEB on G₀W₀'s levels": 9.47}], "agreement": {"BEB on G₀W₀'s levels against BEB on Hartree–Fock's levels": {"on_each_member's_sign": {"agree": 4, "disagree": 0}, "on_each_pair's_order": {"agree": 5, "disagree": 1}, "mean_difference": 1.47, "mean_absolute_difference_as_percent_of_the_mean_size": 19.9, "mean_absolute_difference_in_changes_between_members_as_percent_of_their_mean_size": 128.0}}}, {"quantity": "the mean static electronic polarisability, in Å³", "methods_and_checks": ["ωB97M-V without its VV10 term, in PySCF, with all electrons in x2c-TZVPPall and diffuse functions. The polarisability is the electronic part alone, from the dipole in small static fields. The check that follows covers only the members that are marked as within it. On 16 measured polarisabilities (of hydrides, halides, three metallocenes and OsO4), ωB97M-V is off by a mean of 0.31 Å³ (3.6%), which passes the limit of 6% that was set beforehand, as do its trends."], "members": [{"member": "IrH", "ωB97M-V": 6.02}, {"member": "IrHF", "note": "The quartet of IrHF lies too close to its doublet to be sure of its spin.", "ωB97M-V": 5.71}, {"member": "IrHF2", "ωB97M-V": 5.62}, {"member": "IrHF3", "ωB97M-V": 5.8}]}]}